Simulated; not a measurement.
{"formula": "CeCu2In", "space_group": "Fm-3m", "property": "optical response and colour of a metal", "method": {"name": "r²SCAN", "program": "dft", "known_error": "In our tests on 21 metals, its reflectance near 633 nm missed the measured one by 4 percentage points in the median, but by 19 to 28 in copper, TiN and AuAl₂, and in an earlier test by 38 in VN."}, "notes": ["The spectrum is that of independent particles, without local fields or spin–orbit coupling. The free electrons' damping isn't calculated, but taken as 0.1 eV. The transitions between bands are smeared by 0.1 eV, and their lifetimes, which would smooth peaks and dips, are left out.", "A reflectance is a flat surface's at normal incidence, and the colour is that of its mirror reflection in daylight. They and ε are means over polarisations. The film is free-standing and has that mean ε, and the sunlight is AM1.5G. The sphere is far smaller than the wavelength, and a value for a range is a mean over photon energy. The dip is the lowest clear local minimum from 390 to 750 nm, and its place is only rough.", "r²SCAN puts the filled d bands of Cu too high, so any transitions from them begin too low, in a true metal by some tenths of an eV. These are the figures of the magnetic order that is given, and can change much with that order. The plasma energy and colour can be far off if the moments are false. Correlation, which makes the electrons of a narrow f band heavier, is left out, so the real plasma energies are probably lower. r²SCAN misplaces the f levels of Ce, so the transitions from or to them are unreliable.", "The lowest plasmon is taken as the first energy at which ε₁ rises through zero with an ε₂ under 2, or under 5 if that zero is sharp. The strongest peak of energy loss can lie far higher. Over 8 eV ε₁ often grazes zero, so the plasmon can be many eV wide, and another zero could have counted. Its energy hasn't been tested against measurement.", "The remaining notes are on the crystal's structure and ground state.", "r²SCAN leaves the 4f electron of trivalent Ce at the Fermi level, which can make an insulator a metal. A partly filled 4f shell has several states in r²SCAN, and a calculation can end in one that is up to 0.1 eV per atom above the lowest.", "r²SCAN can give a metal moments that are too large, or that the real one lacks, and can choose the wrong order."], "caution": "The crystal's structure or ground state is in some doubt; see the notes after the results.", "values": {"unscreened_plasma_energy_of_free_electrons_eV": 3.35, "lowest_plasmon_eV": 12.71, "interband_onset_eV": null, "reflectance_percent": {"450 nm": 37, "550 nm": 38, "633 nm": 51, "650 nm": 54}, "permittivity_at_633_nm": {"ε1": -3.4, "ε2": 10}, "dip_in_reflectance": {"wavelength_nm": 500, "reflectance_percent": 36}, "interband_ε2": {"0.5 eV": 56, "0.75 eV": 52, "1 eV": 44, "1.25 eV": 35, "1.5 eV": 20, "2 eV": 9.4, "3 eV": 11, "5 eV": 9.8}, "plasmonic_quality_−ε1/ε2_at_633_nm": 0.34, "colour_CIELAB": {"L*": 69, "a*": 9, "b*": 3, "C*": 9}, "sunlight_absorbed_by_an_opaque_piece_percent": 44, "daylight_through_a_10_nm_film_percent": 43, "absorption_of_a_small_sphere_in_water_um2_per_um3": {"400 to 700 nm": 19, "700 to 1350 nm": 5.7}, "mean_interband_ε2_from_800_to_2500_nm": 41}, "structure": {"cell": {"a": 6.743}, "sites": [["Ce", "4a", 0, 0, 0], ["Cu", "8c", 0.25, 0.25, 0.25], ["In", "4b", 0.5, 0.5, 0.5]], "relaxed_in": "r²SCAN", "starting_structure": "a measured one from the Crystallography Open Database"}, "ground_state": {"method": "r²SCAN", "program": "dft", "energy_above_hull_meV_per_atom": 32, "magnetic_order": "ferromagnetic", "kind_of_order_is_decided_in_this_method": false}, "notes_on_the_results": {"notes": ["The mean ε₁ first rises through zero at 0.64 eV, but with an ε₂ of 55 that is too damped to count as a plasmon. The lowest zero that is sharp, or has little loss, is the plasmon at 12.71 eV.", "Up to 8 eV, the mean ε₂ of the transitions between bands has a local peak of 16 at 3.6 eV. It is already over 1 at 0.3 eV, the lowest energy that is looked at, so no onset is given. A clear window, in which it stays under 1 just above the plasmon, is looked for only where the plasmon lies under 5 eV.", "Between 0.5 and 5 eV, a small sphere of it in water absorbs with its most prominent peak at 2.05 eV, where its cross-section for each volume is 23 μm² per μm³ and ε is −1.6 + 9.3i. By 5 eV that cross-section has risen further, to 54. The sphere's plasmon needs ε₁ near −3.5 and a small ε₂.", "The remaining notes are on the crystal's structure and ground state.", "The magnetic order is undecided, since the lowest states are too close to rank with confidence."]}, "run_times": {"this_property": ["r²SCAN single point with independent-particle optics (4 atoms, 14×14×14 k-mesh, 35 empty bands, spin-polarised): 6.1 min on 4 vCPUs (AMD EPYC)."]}}